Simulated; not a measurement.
{"material": "a (100) superlattice of rutile TiO₂ and HfO₂, with 1 and 1 planes of cations in turn, stress-free", "wanted": "its permittivity, soft modes and gap, as a capacitor's dielectric", "series": ["a (100) superlattice of rutile TiO₂ and another oxide, with 1 and 1 planes of cations in turn, stress-free: that oxide changes", "a (hkl) superlattice of rutile TiO₂ and HfO₂, with 1 and 1 planes of cations in turn, stress-free: the layers' plane changes", "a (100) superlattice of rutile TiO₂ and HfO₂, stress-free: the number of planes of each changes"], "method": "Plane-wave PAW DFT in VASP 6.6.1 (a patched build, r10), at 0 K and without spin, in a neutral periodic cell, Ti₄Hf₄O₁₆. It has a cutoff of 600 eV, mostly the GW potentials, a correction for Pulay stress, and 16 k-points, moved a quarter of a step off Γ. The learned potential PET-MAD searched for distortions from 34 shaken starts, and PBEsol relaxed its lowest minimum. Each functional relaxed the atoms and the lattice itself, and went on downhill wherever a vibration at Γ was unstable, alone or with a strain, whose stiffness was taken from the learned potential. So only distortions with this cell's period were tried. Force constants are by central differences: along all 69 directions in PBEsol, and along the soft and polar ones (10 in r²SCAN+rVV10 and 10 in the LDA) in the others, with PBEsol's between the rest. Optical permittivities and Born charges are by perturbation theory, which VASP doesn't have for meta-GGAs. So each permittivity that is labelled r²SCAN+rVV10 has that functional's structure and forces, but PBEsol's optical part and Born charges on that structure. For fields of 1 MV/cm, the atoms are relaxed at fixed strain under the field's forces on their zero-field Born charges, with the symmetry that the field leaves. Gaps are on a finer mesh through Γ. A hybrid's is for the r²SCAN+rVV10 structure, as PBEsol's gap there plus the hybrid's change from it on a coarse mesh. The dielectric-dependent hybrid is PBE0 with its share of exact exchange set to 1 over PBEsol's mean optical permittivity there. G₀W₀'s gap is likewise PBEsol's plus its change, from PBEsol's orbitals in the primitive cell, with full-frequency screening and the basis extrapolated from cutoffs of 250 and 400 eV.", "definitions": "Permittivities are relative and at fixed strain, for one domain with classical ions at 0 K, and have no part from moving walls, hopping defects or carriers. a, b and c are the conventional axes of the ideal rutile structure, as this cell deforms them. Where it shears them, values along a, b and c are along the three perpendicular directions that lie nearest to them. A mean is a third of the trace. A numerical range is for every force constant being 0.1 eV/Å² stiffer or softer, and a permittivity is given as over a value where a direction that carries a dipole is too flat to resolve. The permittivity between two fields is the change in electric displacement over the change in field, each applied to the relaxed cell. An axis's soft mode is the lowest transverse vibration that gives at least a tenth of the ions' permittivity along it, or else the one that gives most. Where several give about a tenth, a slight change in the forces can change which that is. A negative frequency is an imaginary one. A polar distortion is one that allows a polarisation which the ions on their ideal sites wouldn't, and may be only a dopant's off-centring. Shifts are from the nearest ideal sites, less the anions' mean shift. Their polarisation has no part from the electrons, and includes that of the atoms that move around a dopant or vacancy, which isn't ferroelectricity. Space groups hold within 0.012 Å, and coordinations are Hoppe's effective ones. A cell's framework is the bonds of the cations on Ti's sites, up to 1.3 times each one's mean length. The cell counts as its phase while it keeps most of the ideal framework's bonds, gains few others, and keeps roughly its shape, so it may be tilted, distorted, or rebuilt around a dopant.", "known_errors": ["Against measurements, where the first method is judged by marks that were set beforehand. In these checks alone, a cell with any polar distortion counts as having a 1/ε of 0, since none of the measured crystals is ferroelectric.", "1/ε of rutile, anatase, SnO₂ and GeO₂ at room temperature, in r²SCAN+rVV10, PBEsol and the LDA: 7 values are off by a mean 27%, 31% and 21%, or with signs −23%, −31% and −19% (mark 20%). That misses.", "1/ε of rutile, titanates and BaZrO₃ under 50 K, in r²SCAN+rVV10, PBEsol and the LDA: 6 values are off by a mean 32%, 49% and 31%, or with signs −27%, −49% and −2.7% (mark 20%). That misses.", "1/ε between undoped oxides or their axes, in r²SCAN+rVV10, PBEsol and the LDA: 20 changes are off by 23%, 24% and 26% of their mean size (mark 50%); the sign is right in 20, 20 and 20 of 20 (mark 80%). That passes. Scored again afterwards, with each polar cell's own permittivity: 20 changes are off by 24%, 26% and 26% of their mean size; the sign is right in 20, 19 and 20 of 20.", "SrTiO₃'s permittivity between ±1 MV/cm at room temperature, from a fit that is probably extrapolated, and which of two directions in rutile a field lowers more, in r²SCAN+rVV10, PBEsol and the LDA: 1 value is off by 39%, 54% and 17%, or with signs 39%, 54% and 17% (mark 30%); the sign is right in 1, 1 and 1 of 1 (mark 100%). That misses.", "Undoped oxides' soft modes at room temperature, in r²SCAN+rVV10, PBEsol and the LDA: 11 values are off by a mean 17%, 27% and 15%, or with signs −14%, −27% and −9% (mark 15%). That misses.", "Undoped oxides' lattice constants at room temperature, in r²SCAN+rVV10, PBEsol and the LDA: 12 values are off by a mean 0.2%, 0.3% and 1.2%, or with signs −0.2%, −0.3% and −1.2% (mark 0.5%). That passes.", "Undoped oxides' optical permittivity, which for the first method is PBEsol's on its structure, in r²SCAN+rVV10, PBEsol and the LDA: 7 values are off by a mean 15%, 16% and 15%, or with signs 15%, 16% and 15% (mark 10%). That misses.", "Undoped oxides' gaps, mostly optical ones, in HSE06, the dielectric-dependent hybrid, r²SCAN+rVV10, PBEsol and the LDA: 18 values are off by a mean 8%, 6%, 29%, 42% and 40%, or with signs −2.6%, 3.0%, −29%, −42% and −40% (mark 10%); 11 changes are off by 38%, 20%, 38%, 48% and 43% of their mean size (mark 50%); the sign is right in 10, 11, 10, 9 and 10 of 11 (mark 80%). That passes.", "No superlattice has a check against measurements.", "Undoped rutile TiO₂ is much too soft here. Its permittivity in r²SCAN+rVV10 is about 270 along a and 440 along c, against a measured 90 and 167 at room temperature, and 115 and 251 at 4 K (Samara and Peercy). So it probably turns polar too readily with strain or dopants. In PBEsol even the stress-free crystal distorts, by its vibration at (½, ½, ¼), which the real one doesn't.", "A ferroelectric cell's permittivity is that of one frozen domain. So a dopant or strain that makes it more polar can lower it here, and yet raise it at room temperature, by bringing the Curie point nearer. No such permittivity has a check against measurements.", "A finer k-mesh moved a soft mode's force constant by up to 0.1 eV/Å² in rutile, anatase and SrTiO₃, which is about 3% of a permittivity of 100, and 30% of one of 1,000. Equivalent axes can differ by as much. Four cases were repeated whole on finer meshes, which moved their gaps by under 1%.", "In the first 63 repeats in Quantum ESPRESSO, with other potentials, PBEsol's 1/ε differed by a median 3%. Soft crystals differed more: KTaO₃'s permittivity was about 330 here and 2,500 there, and BaO's 109 and 75.", "The learned potential slightly favours polar forms. Of the first 135 cells that were searched again from another seed, two ended lower, by 1 and 4 meV per formula unit. "], "doubts": ["Some of these results are doubtful; see the notes after them."], "static_permittivity_normal_to_the_layers": {"r²SCAN+rVV10": 36.2, "PBEsol": 37.9, "LDA": 37.6}, "static_permittivity_along_a_b_c": {"r²SCAN+rVV10": [36.2, 36.2, 30.3], "PBEsol": [37.9, 37.9, 28.7], "LDA": [37.6, 37.6, 33.2]}, "mean_static_permittivity": {"r²SCAN+rVV10": 34.2, "PBEsol": 34.8, "LDA": 36.1}, "principal_static_permittivities": {"r²SCAN+rVV10": [30.3, 34.0, 38.4], "PBEsol": [28.7, 36.6, 39.2], "LDA": [33.2, 36.4, 38.8]}, "optical_permittivity_along_a_b_c": {"PBEsol on the r²SCAN+rVV10 structure": [5.62, 5.62, 5.99], "PBEsol": [5.57, 5.57, 5.88], "LDA": [5.69, 5.69, 6.1]}, "normal to the layers": {"static_permittivity's_numerical_range": {"r²SCAN+rVV10": [35.8, 36.7], "PBEsol": [37.4, 38.4], "LDA": [37.1, 38.1]}, "permittivity_between_fields_of_±1_MV_per_cm": {"r²SCAN+rVV10": 36.2, "PBEsol": 37.8, "LDA": 37.6}, "polarisation_gained_in_each_field_uC_per_cm2": {"r²SCAN+rVV10": [3.12, 3.12], "PBEsol": [3.26, 3.26], "LDA": [3.24, 3.24]}, "energy_stored_in_each_field_J_per_cm3": {"r²SCAN+rVV10": [1.56, 1.56], "PBEsol": [1.64, 1.64], "LDA": [1.62, 1.62]}}, "soft_mode_along_a_b_c_per_cm": {"r²SCAN+rVV10": [195, 195, 299], "PBEsol": [184, 184, 302], "LDA": [186, 186, 292]}, "its_share_of_the_ions'_permittivity": {"r²SCAN+rVV10": [0.39, 0.39, 0.95], "PBEsol": [0.42, 0.42, 0.92], "LDA": [0.4, 0.4, 0.95]}, "the_cell's_lowest_and_highest_optical_vibration_per_cm": {"PBEsol": [-11, 812]}, "gap_eV": {"r²SCAN+rVV10": 3.02, "PBEsol": 2.67, "LDA": 2.56, "HSE06": 4.24, "dielectric-dependent hybrid": 4.25, "G₀W₀": 4.68}, "dielectric-dependent_hybrid's_share_of_exact_exchange": 0.174, "space_group": {"r²SCAN+rVV10": "Cmm2, with a polar distortion", "PBEsol": "Cmm2, with a polar distortion", "LDA": "Cmm2, with a polar distortion"}, "a_b_c_A": {"r²SCAN+rVV10": [4.699, 4.699, 3.125], "PBEsol": [4.706, 4.706, 3.125], "LDA": [4.668, 4.668, 3.095]}, "angles_deg": {"r²SCAN+rVV10": [90.0, 90.0, 91.2], "PBEsol": [90.0, 90.0, 91.3], "LDA": [90.0, 90.0, 91.0]}, "volume_per_formula_unit_A3": {"r²SCAN+rVV10": 34.49, "PBEsol": 34.58, "LDA": 33.71}, "mean_polar_shift_of_Ti_along_a_b_c_A": {"r²SCAN+rVV10": [0.0, 0.0, 0.209], "PBEsol": [0.0, 0.0, 0.23], "LDA": [0.0, 0.0, 0.195]}, "polarisation_of_the_ions'_shifts_by_formal_charges_uC_per_cm2": {"r²SCAN+rVV10": 20.5, "PBEsol": 22.5, "LDA": 19.3}, "what_explains_them_in_r²SCAN+rVV10": {"by_element": {"Hf": {"mean_bond_A": 2.071, "shortest_bond_A": 2.059, "coordination": 6.0, "largest_shift_A": 0.01, "mean_PBEsol_born_charge_along_a_b_c_e": [6.05, 6.05, 6.2]}, "Ti": {"mean_bond_A": 1.934, "shortest_bond_A": 1.853, "coordination": 5.1, "largest_shift_A": 0.21, "mean_PBEsol_born_charge_along_a_b_c_e": [5.34, 5.34, 6.05]}, "O": {"largest_shift_A": 0.07, "mean_PBEsol_born_charge_along_a_b_c_e": [-2.85, -2.85, -3.06]}}, "framework's_bonds": {"ideal": 48, "lost": 0, "new": 0}, "valence_edge": {"over_the_mean_potential_at_the_oxygen_cores_eV": 122.45, "elements'_shares": {"O": 0.99}}, "conduction_edge": {"over_the_mean_potential_at_the_oxygen_cores_eV": 125.47, "elements'_shares": {"Ti": 0.81, "Hf": 0.11, "O": 0.08}}}, "changes": {"from": "rutile TiO₂, stress-free", "1000 over the mean static permittivity": {"r²SCAN+rVV10": 26.1, "PBEsol": 26.6, "LDA": 23.6, "methods_agree_on_the_sign": "yes"}, "the gap, in eV": {"r²SCAN+rVV10": 0.81, "PBEsol": 0.8, "LDA": 0.72, "HSE06": 0.84, "dielectric-dependent hybrid": 1.25, "G₀W₀": 1.12, "methods_agree_on_the_sign": "yes"}}, "r²SCAN+rVV10_structure": {"cell_A": [[4.651, 4.651, 0.0], [4.746, -4.746, 0.0], [-4.698, 0.048, -6.251]], "fractional_positions": {"Hf": "0.3770 0.8770 0.7540; 0.1270 0.6270 0.2540; 0.8770 0.3770 0.7540; 0.6270 0.1270 0.2540", "Ti": "0.2362 0.2362 0.4725; 0.9862 0.9862 0.9725; 0.7362 0.7362 0.4725; 0.4862 0.4862 0.9725", "O": "0.3783 0.1892 0.7566; 0.3783 0.5674 0.7566; 0.0475 0.7526 0.5052; 0.4577 0.7526 0.5052; 0.1283 0.3174 0.2566; 0.1283 0.9392 0.2566; 0.2077 0.5026 0.0052; 0.8783 0.0674 0.7566; 0.8783 0.6892 0.7566; 0.5475 0.2526 0.5052; 0.9577 0.2526 0.5052; 0.6283 0.4392 0.2566; 0.2975 0.0026 0.0052; 0.7077 0.0026 0.0052; 0.6283 0.8174 0.2566; 0.7975 0.5026 0.0052"}}, "notes_on_the_results": {"doubts": ["In r²SCAN+rVV10, PBEsol and the LDA the cell is polar, so its permittivity may be a frozen ferroelectric's, and far from that at room temperature.", "In PBEsol a vibration is so flat that the space group, and the directions of any tilts or polarisation, aren't settled."]}, "run_times": ["a search with the learned potential PET-MAD (24 atoms): 73 s on 16 vCPUs (AMD EPYC).", "PBEsol relaxation in VASP, 2 runs (24 atoms): 212 to 343 s each on 16 vCPUs (AMD EPYC).", "PBEsol forces on displaced atoms in VASP, 2 runs (24 atoms): 673 to 704 s each on 16 vCPUs (AMD EPYC).", "r²SCAN+rVV10 relaxation in VASP (24 atoms): 1,500 s on 16 vCPUs (AMD EPYC).", "PBEsol permittivity and Born charges by perturbation theory in VASP, 2 runs (24 atoms): 1,113 to 1,253 s each on 16 vCPUs (AMD EPYC).", "r²SCAN+rVV10 forces on displaced atoms in VASP, 3 runs (24 atoms): 458 to 1,090 s each on 16 vCPUs (AMD EPYC).", "r²SCAN+rVV10 relaxation under constant forces in VASP (24 atoms): 1,397 s on 16 vCPUs (Intel Xeon).", "r²SCAN+rVV10 levels on a fine mesh in VASP (24 atoms): 509 s on 16 vCPUs (AMD EPYC).", "PBEsol relaxation under constant forces in VASP (24 atoms): 259 s on 16 vCPUs (AMD EPYC).", "PBEsol levels on a fine mesh in VASP, 2 runs (24 atoms): 181 to 619 s each on 16 vCPUs (AMD EPYC, Intel Xeon).", "LDA relaxation in VASP (24 atoms): 765 s on 16 vCPUs (AMD EPYC).", "LDA forces on displaced atoms in VASP (24 atoms): 574 s on 16 vCPUs (AMD EPYC).", "LDA permittivity and Born charges by perturbation theory in VASP (24 atoms): 1,268 s on 16 vCPUs (AMD EPYC).", "LDA relaxation under constant forces in VASP (24 atoms): 297 s on 16 vCPUs (AMD EPYC).", "LDA levels on a fine mesh in VASP (24 atoms): 268 s on 16 vCPUs (Intel Xeon).", "HSE06 single point in VASP (24 atoms): 1,042 s on 32 vCPUs (Intel Xeon).", "dielectric-dependent hybrid single point in VASP (24 atoms): 945 s on 32 vCPUs (AMD EPYC).", "PBEsol levels corrected by G₀W₀ in VASP (6 atoms): 1,631 s on 32 vCPUs (AMD EPYC)."]}